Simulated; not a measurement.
{"material": "amorphous Sr₀.₆B₀.₄O₀.₇₃N₀.₃₁ on GaSb", "family": "amorphous insulators on silicon, germanium and other cubic channels", "design": {"channel": "GaSb", "host": "Sr", "guest": "B", "share": 0.4, "nitrogen": 0.3}, "what": "one cell of amorphous Sr₀.₆B₀.₄O₀.₇₃N₀.₃₁", "formula": "Sr34B23N17O43", "method": "Quenched from the melt with the learned potential PET-MAD, which also gave the vibrations, and relaxed with its cell in r²SCAN (our DFT code). The gap with vibrations is from one snapshot, so its difference from the gap at rest is noisy. A gap is at Γ. It passes over one filled level for every 20 anions, and up to as many empty ones that are spread over fewer than ten atoms. The optical permittivity is from r²SCAN in VASP.", "check_against_measurements": {"summary": "This method failed its check, against internal photoemission from one group on 12 channels and photoemission from seven groups on silicon. Between channels, a change in the insulator's conduction edge over the channel's valence edge was 0.68 eV off (root mean square), where 0.5 was allowed and predicting no change gives 0.70. A change of insulator was 0.69 eV off for electrons, against 0.64, and 0.87 for holes, against 0.92. Without silica, both were about twice as far off as predicting no change. Against internal photoemission, the conduction edges of insulators other than silica lay 0.5 eV too low on silicon, on average, and 0.5 eV too high on germanium. Barriers for holes were 0.7 eV too high on average, and Al₂O₃'s and HfO₂'s on silicon 0.9 to 2.3 eV too high. Nine of the alloy channels weren't compared, SiGe among them. The channel's gap, which the barrier for electrons subtracts, is unchecked, as are the density, the permittivity and the bonds.", "properties": {}}, "caveats": ["By our own rule, a cell is partly crystallised if its cations' strongest Bragg peak is over half a perfect crystal's. Glassy ones have 0.15 to 0.4 of it, and some lie between.", "The hybrid's gaps of these glasses can miss those of real films by about 2 eV either way. Silica's is 9.9 eV against a measured 8.9 (Afanas'ev and Stesmans, 2000)."], "quench_ps": 13.8, "partly_crystallised": false, "density_g_cm3": 3.452, "optical_permittivity_zz": 2.963, "gap_ev": {"r2scan": 2.568, "hse06": 3.438, "dielectric_dependent_pbe0": 4.816, "dielectric_dependent_pbe0_with_vibrations": 4.741}, "cations": {"B": {"anions_around": 2.478, "median_bond_angstrom": 1.37}, "Sr": {"anions_around": 5.765, "median_bond_angstrom": 2.578}}, "largest_force_left_ev_angstrom": 0.175, "structure_from_learned_potential": {"lattice_angstrom": [[12.79, 0.0, 0.0], [0.0, 12.79, 0.0], [0.0, 0.0, 12.79]], "sites_fractional": [["O", 0.1414, 0.7779, 0.3692], ["N", 0.0421, 0.7515, 0.8435], ["Sr", 0.1551, 0.12, 0.4544], ["Sr", 0.8456, 0.2739, 0.567], ["B", 0.1444, 0.3464, 0.1496], ["O", 0.0367, 0.6227, 0.1621], ["N", 0.5507, 0.824, 0.3276], ["B", 0.3136, 0.3952, 0.851], ["Sr", 0.881, 0.2735, 0.8779], ["B", 0.5546, 0.2209, 0.6024], ["O", 0.8322, 0.1012, 0.9368], ["B", 0.8268, 0.3971, 0.1024], ["Sr", 0.5487, 0.6492, 0.1632], ["O", 0.2914, 0.806, 0.4794], ["B", 0.0772, 0.4394, 0.4734], ["O", 0.9883, 0.9902, 0.6577], ["B", 0.3573, 0.2031, 0.559], ["Sr", 0.9829, 0.0288, 0.8469], ["B", 0.3781, 0.1844, 0.3067], ["B", 0.9458, 0.4624, 0.7848], ["O", 0.0286, 0.5333, 0.4401], ["O", 0.3429, 0.6249, 0.6237], ["O", 0.2761, 0.4234, 0.9491], ["Sr", 0.4357, 0.9597, 0.481], ["Sr", 0.3854, 0.5975, 0.9278], ["Sr", 0.9703, 0.4808, 0.2665], ["O", 0.4569, 0.4847, 0.465], ["N", 0.3812, 0.7409, 0.785], ["O", 0.9039, 0.8445, 0.0764], ["O", 0.2212, 0.9494, 0.3839], ["O", 0.7384, 0.0601, 0.1509], ["B", 0.4144, 0.5156, 0.3699], ["O", 0.7233, 0.9051, 0.8097], ["Sr", 0.5114, 0.2792, 0.8507], ["Sr", 0.1836, 0.6425, 0.5109], ["N", 0.0994, 0.0056, 0.1334], ["Sr", 0.3503, 0.4293, 0.6207], ["Sr", 0.7599, 0.9317, 0.0128], ["N", 0.1915, 0.6829, 0.9718], ["O", 0.3519, 0.1002, 0.5601], ["O", 0.2726, 0.2673, 0.5478], ["N", 0.922, 0.4201, 0.6942], ["O", 0.4226, 0.7529, 0.0411], ["O", 0.5422, 0.8186, 0.5767], ["Sr", 0.6814, 0.1957, 0.0409], ["B", 0.9625, 0.2902, 0.387], ["Sr", 0.402, 0.4009, 0.1323], ["Sr", 0.1935, 0.2115, 0.9435], ["O", 0.3129, 0.5527, 0.3704], ["O", 0.4379, 0.0955, 0.3052], ["N", 0.1923, 0.4284, 0.1893], ["Sr", 0.5666, 0.8071, 0.7573], ["Sr", 0.1112, 0.5068, 0.0118], ["Sr", 0.9879, 0.862, 0.521], ["Sr", 0.836, 0.7807, 0.7495], ["O", 0.4195, 0.2849, 0.3008], ["Sr", 0.2863, 0.0081, 0.2161], ["N", 0.4845, 0.2468, 0.0483], ["Sr", 0.7098, 0.0828, 0.7727], ["N", 0.9364, 0.9758, 0.37], ["Sr", 0.0084, 0.8575, 0.2262], ["B", 0.1263, 0.9955, 0.0361], ["B", 0.6877, 0.7051, 0.9395], ["O", 0.0151, 0.1623, 0.584], ["B", 0.3602, 0.686, 0.7021], ["O", 0.0504, 0.2024, 0.837], ["O", 0.9662, 0.4912, 0.8797], ["N", 0.4729, 0.92, 0.9724], ["N", 0.8088, 0.497, 0.1133], ["N", 0.6449, 0.2266, 0.53], ["O", 0.5682, 0.0845, 0.9099], ["O", 0.8461, 0.2984, 0.0888], ["Sr", 0.1108, 0.2975, 0.676], ["O", 0.4682, 0.8908, 0.162], ["B", 0.9586, 0.0929, 0.6426], ["B", 0.4647, 0.8195, 0.2605], ["B", 0.9423, 0.0789, 0.3682], ["Sr", 0.2485, 0.3589, 0.3724], ["N", 0.7012, 0.662, 0.8472], ["O", 0.4571, 0.2614, 0.5632], ["B", 0.2197, 0.8454, 0.4095], ["Sr", 0.9079, 0.5847, 0.5712], ["O", 0.1567, 0.9914, 0.9387], ["B", 0.5192, 0.0064, 0.9448], ["O", 0.4762, 0.5105, 0.2817], ["B", 0.4563, 0.8502, 0.061], ["O", 0.689, 0.3139, 0.8867], ["O", 0.5598, 0.1851, 0.6992], ["O", 0.1586, 0.4517, 0.5453], ["B", 0.1163, 0.7154, 0.9114], ["Sr", 0.6915, 0.8469, 0.4707], ["O", 0.0902, 0.2809, 0.0958], ["B", 0.6468, 0.1266, 0.4902], ["O", 0.5131, 0.5206, 0.0384], ["N", 0.639, 0.0319, 0.4556], ["Sr", 0.562, 0.3483, 0.3924], ["O", 0.87, 0.131, 0.6937], ["O", 0.6809, 0.7363, 0.0354], ["Sr", 0.8983, 0.6696, 0.0442], ["O", 0.8702, 0.3482, 0.389], ["Sr", 0.921, 0.1243, 0.1517], ["Sr", 0.4483, 0.7045, 0.4611], ["Sr", 0.2194, 0.6525, 0.2304], ["O", 0.27, 0.176, 0.3109], ["B", 0.0536, 0.7246, 0.7403], ["N", 0.0475, 0.7045, 0.6415], ["Sr", 0.6736, 0.4854, 0.9523], ["B", 0.4109, 0.1766, 0.0551], ["O", 0.2686, 0.3166, 0.7937], ["O", 0.3789, 0.7561, 0.2621], ["O", 0.3319, 0.114, 0.0542], ["Sr", 0.2921, 0.8502, 0.9117], ["O", 0.8319, 0.7567, 0.5626], ["N", 0.0586, 0.3382, 0.426], ["N", 0.9612, 0.1811, 0.3527], ["O", 0.4026, 0.4427, 0.8099], ["Sr", 0.6033, 0.0103, 0.2623]]}, "structure_after_r2scan": {"lattice_angstrom": [[11.73, -0.008, -0.031], [-0.008, 12.947, 0.454], [-0.031, 0.454, 13.173]], "sites_fractional": [["O", 0.1101, 0.8089, 0.407], ["N", 0.0854, 0.7321, 0.8303], ["Sr", 0.16, 0.1363, 0.4629], ["Sr", 0.8191, 0.3029, 0.5602], ["B", 0.1393, 0.3325, 0.1659], ["O", 0.0253, 0.6858, 0.2099], ["N", 0.5754, 0.8471, 0.3104], ["B", 0.307, 0.3872, 0.8514], ["Sr", 0.8354, 0.2637, 0.8216], ["B", 0.5763, 0.2549, 0.6101], ["O", 0.7691, 0.0988, 0.8959], ["B", 0.8508, 0.3857, 0.1175], ["Sr", 0.553, 0.6604, 0.1591], ["O", 0.2994, 0.8081, 0.4714], ["B", 0.0633, 0.436, 0.4825], ["O", 0.9154, 0.9816, 0.7043], ["B", 0.3649, 0.1998, 0.5901], ["Sr", 0.9569, 0.0251, 0.8841], ["B", 0.4045, 0.1956, 0.2953], ["B", 0.932, 0.4594, 0.772], ["O", 0.0025, 0.5273, 0.4546], ["O", 0.3536, 0.6207, 0.6119], ["O", 0.2645, 0.4017, 0.948], ["Sr", 0.4347, 0.9647, 0.4906], ["Sr", 0.3775, 0.5868, 0.929], ["Sr", 0.9781, 0.5049, 0.2751], ["O", 0.4381, 0.4512, 0.4482], ["N", 0.3621, 0.7198, 0.7768], ["O", 0.8964, 0.8552, 0.9567], ["O", 0.2151, 0.9674, 0.4123], ["O", 0.7716, 0.0472, 0.1377], ["B", 0.4326, 0.5266, 0.3693], ["O", 0.6817, 0.896, 0.8072], ["Sr", 0.5141, 0.2731, 0.8302], ["Sr", 0.1874, 0.6414, 0.4877], ["N", 0.093, 0.9798, 0.1539], ["Sr", 0.3483, 0.4278, 0.6253], ["Sr", 0.716, 0.9271, 0.996], ["N", 0.1605, 0.6339, 0.0001], ["O", 0.3665, 0.099, 0.5822], ["O", 0.276, 0.2631, 0.5608], ["N", 0.9175, 0.4182, 0.6847], ["O", 0.3897, 0.7573, 0.0372], ["O", 0.5454, 0.8162, 0.5602], ["Sr", 0.6832, 0.187, 0.0338], ["B", 0.9422, 0.2936, 0.3904], ["Sr", 0.3944, 0.3768, 0.1109], ["Sr", 0.1994, 0.1971, 0.9483], ["O", 0.3295, 0.5739, 0.3418], ["O", 0.4681, 0.1079, 0.2882], ["N", 0.1704, 0.4209, 0.1999], ["Sr", 0.5678, 0.7744, 0.7346], ["Sr", 0.0726, 0.4509, 0.9982], ["Sr", 0.0032, 0.8883, 0.5547], ["Sr", 0.8524, 0.8045, 0.7823], ["O", 0.4486, 0.2958, 0.2774], ["Sr", 0.2928, 0.0066, 0.2402], ["N", 0.4698, 0.2289, 0.0192], ["Sr", 0.7002, 0.055, 0.7247], ["N", 0.8898, 0.9818, 0.3888], ["Sr", 0.9844, 0.8557, 0.2705], ["B", 0.1234, 0.9772, 0.059], ["B", 0.6983, 0.6966, 0.9412], ["O", 0.0599, 0.081, 0.6157], ["B", 0.3519, 0.6723, 0.6924], ["O", 0.0322, 0.2057, 0.8584], ["O", 0.9404, 0.4934, 0.8611], ["N", 0.4687, 0.9112, 0.9471], ["N", 0.8767, 0.4842, 0.1004], ["N", 0.6135, 0.2465, 0.5057], ["O", 0.5027, 0.0739, 0.827], ["O", 0.8248, 0.2892, 0.1295], ["Sr", 0.097, 0.2702, 0.6833], ["O", 0.5216, 0.8655, 0.1242], ["B", 0.9556, 0.0757, 0.6609], ["B", 0.49, 0.8451, 0.2361], ["B", 0.9105, 0.0825, 0.3891], ["Sr", 0.2646, 0.3657, 0.3793], ["N", 0.7009, 0.6574, 0.8528], ["O", 0.4602, 0.2547, 0.6359], ["B", 0.2098, 0.8615, 0.4286], ["Sr", 0.9077, 0.6065, 0.5918], ["O", 0.1517, 0.9827, 0.9635], ["B", 0.4913, 0.9938, 0.8871], ["O", 0.5331, 0.5567, 0.321], ["B", 0.4566, 0.8445, 0.0387], ["O", 0.6821, 0.3303, 0.9093], ["O", 0.6537, 0.2641, 0.6859], ["O", 0.1618, 0.4492, 0.5391], ["B", 0.1236, 0.6746, 0.9127], ["Sr", 0.7145, 0.8642, 0.4763], ["O", 0.1049, 0.2588, 0.1112], ["B", 0.6266, 0.1431, 0.4917], ["O", 0.5104, 0.5209, 0.0592], ["N", 0.6412, 0.0442, 0.4863], ["Sr", 0.6095, 0.3731, 0.354], ["O", 0.8898, 0.1633, 0.668], ["O", 0.7035, 0.7167, 0.0369], ["Sr", 0.9309, 0.6946, 0.0475], ["O", 0.844, 0.3524, 0.3693], ["Sr", 0.9435, 0.1309, 0.1798], ["Sr", 0.4673, 0.722, 0.4304], ["Sr", 0.2338, 0.6825, 0.1869], ["O", 0.2889, 0.1867, 0.3183], ["B", 0.0909, 0.714, 0.7295], ["N", 0.0797, 0.7069, 0.6329], ["Sr", 0.6939, 0.4876, 0.9689], ["B", 0.4081, 0.1487, 0.0496], ["O", 0.2646, 0.3105, 0.7946], ["O", 0.3759, 0.8176, 0.2472], ["O", 0.3318, 0.0797, 0.0704], ["Sr", 0.2726, 0.845, 0.8896], ["O", 0.8385, 0.7755, 0.5927], ["N", 0.0407, 0.3344, 0.4435], ["N", 0.943, 0.182, 0.3733], ["O", 0.3983, 0.4448, 0.8139], ["Sr", 0.6563, 0.0263, 0.2846]]}, "run_times": ["r²SCAN and HSE06 on the channel's crystal in our DFT code (8 atoms): 64 s on 16 vCPUs (AMD EPYC).", "melt, quench and vibrations of the glass with PET-MAD, 6 runs (117 atoms): 957 to 3,078 s each on 4 vCPUs (AMD EPYC, Intel Xeon).", "r²SCAN relaxation of the glass in our DFT code, 6 runs (117 atoms): 251 to 1,300 s each on 16 vCPUs (AMD EPYC, Intel Xeon).", "levels of the glass in our DFT code, once with HSE06 and twice with dielectric-dependent PBE0, 6 runs (117 atoms): 230 to 487 s each on 16 vCPUs (AMD EPYC, Intel Xeon).", "melt and quench of the insulator on the channel with PET-MAD, 10 runs (272 atoms): 615 to 1,948 s each on 16 vCPUs (AMD EPYC, Intel Xeon).", "r²SCAN relaxation of the stack in our DFT code, 10 runs (272 atoms): 519 to 1,166 s each on 16 vCPUs (AMD EPYC, Intel Xeon)."]}